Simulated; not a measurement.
{"formula": "Sb3O4Cl", "space_group": "P2/c", "property": "dielectric response", "method": {"name": "r²SCAN perturbation theory, at 0 K", "program": "dft", "known_error": "In our tests against measurements, in r²SCAN, electronic permittivities of main-group and closed-shell compounds were typically 4% too high (65 crystals), and static ones over 40 were from 6 to 130% too high, the largest worst (8, mostly measured at room temperature)."}, "notes": ["The indices and the reflectance, at normal incidence, hold well below the gap and above the vibrations, and the polarisability is by Clausius and Mossotti's relation. A single permittivity is a mean over directions, and the single index and the reflectance follow from the mean electronic permittivity. The principal indices are listed lowest first, and the birefringence is their spread.", "Tensors have x along a and y in the plane of a and b, and a Born tensor is that of the atom at its site's listed position, with a row for each direction of the field. An element's sites are numbered in the structure's order.", "The listed frequencies are harmonic, at Γ and transverse, with each degenerate set given once. Stability away from Γ wasn't calculated.", "The values leave out spin–orbit coupling.", "The remaining notes are on the crystal's structure and ground state.", "The gap in r²SCAN is typically 20 to 30% too narrow, by our tests."], "values": {"static_permittivity": 48.3, "electronic_permittivity": 4.74, "ionic_permittivity": 43.6, "refractive_index": 2.18, "principal_refractive_indices": [2.122, 2.188, 2.22], "birefringence": 0.098, "reflectance_below_the_gap": 0.137, "electronic_polarisability_Å3_per_formula_unit": 19.4, "static_permittivity_tensor": [[75.6, 0, 47.8], [0, 12.2, 0], [47.8, 0, 57.2]], "electronic_permittivity_tensor": [[4.85, 0, 0.07], [0, 4.5, 0], [0.07, 0, 4.87]], "born_charges_e": [{"site": "Sb1", "mean": 4.04, "tensor": [[3.75, 0, 0.34], [0, 3.52, 0], [0.12, 0, 4.85]]}, {"site": "Sb2", "mean": 3.82, "tensor": [[4.14, 1.04, 0.21], [0.73, 3.39, 0.5], [0.2, 0.32, 3.94]]}, {"site": "O1", "mean": -2.62, "tensor": [[-3.11, -1.44, -0.59], [-1.69, -2.24, -0.05], [-0.47, 0.79, -2.51]]}, {"site": "O2", "mean": -2.29, "tensor": [[-1.78, 0.43, 0.18], [0.26, -1.99, -0.87], [0.22, -1.62, -3.1]]}, {"site": "Cl", "mean": -1.87, "tensor": [[-2.26, 0, 0.05], [0, -1.85, 0], [-0.02, 0, -1.5]]}], "infrared_active_frequencies_cm-1": [38, 76, 101, 103, 128, 130, 131, 158, 163, 185, 220, 269, 279, 311, 389, 424, 441, 534, 584, 613, 754], "permittivity_that_each_adds": [30.2, 6.56, 0.35, 0.85, 0.13, 0.51, 0.01, 0.5, 0.02, 0.15, 0.33, 1.62, 0.47, 0.01, 0.13, 0.12, 0.28, 0.59, 0.3, 0.4, 0.04], "other_optical_frequencies_cm-1": [53, 60, 61, 93, 114, 116, 125, 140, 142, 161, 178, 186, 217, 218, 245, 286, 370, 389, 413, 466, 546, 614, 659, 747], "highest_polar_longitudinal_frequency_cm-1": 770}, "structure": {"cell": {"a": 9.817, "b": 5.32, "c": 5.643, "beta": 95.22}, "sites": [["Sb", "2e", 0, 0.1796, 0.25], ["Sb", "4g", 0.2931, 0.2939, 0.6995], ["O", "4g", 0.1162, 0.0847, 0.6032], ["O", "4g", 0.2099, 0.4736, 0.9544], ["Cl", "2f", 0.5, 0.2979, 0.25]], "relaxed_in": "r²SCAN", "starting_structure": "a calculated one from the Materials Project"}, "ground_state": {"method": "r²SCAN", "program": "dft", "energy_above_hull_meV_per_atom": 4, "magnetic_order": "none"}, "notes_on_the_results": {"notes": ["Of the 43.6 that the ions add to the mean permittivity, 30.2 comes from the vibration at 38 cm⁻¹ (kinetic energy 55% Sb, 26% Cl and 19% O) and 6.56 from that at 76 cm⁻¹ (46% Cl, 40% Sb and 13% O). The polar vibrations' mean frequency, weighted by what each adds and taken over inverse squares, is 44 cm⁻¹.", "The lowest optical vibration's kinetic energy is 55% Sb, 26% Cl and 19% O, and the highest one's 95% O.", "The structure's symmetry forbids piezoelectricity."]}, "run_times": {"this_property": ["r²SCAN DFPT Γ-point phonons, permittivity and Born charges with their ground state (16 atoms, 36 k-points, further k-points of its own for the field's response): 39 s on 16 vCPUs (AMD EPYC).", "r²SCAN DFPT Γ-point phonons with their ground state (16 atoms, 120 k-points): 58 s on 16 vCPUs (AMD EPYC).", "Together these used 26 vCPU-minutes."]}}